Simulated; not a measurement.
{"formula": "AgCu2PS4", "space_group": "Pmn2_1", "property": "barrier to an ion's migration", "of": {"ion": "Ag", "charge": 1, "mechanism": "vacancy", "path": "the easiest that leads in all three directions"}, "method": {"name": "r²SCAN in a supercell, on paths from nudged elastic bands in the learned potential PET-MAD", "program": "The DFT code, with UPET 0.3.1 and ASE 3.30 for the paths"}, "notes": ["The barrier is the least energy, above the lowest form of one isolated vacancy, at which the hops that were found join into one network in three directions. The energy to make the vacancy, its binding to other defects, and zero-point motion are left out.", "The supercell has 64 atoms and repeats every 11.6 Å, with the crystal's lattice held. The vacancy is made by removing Ag⁺, against a uniform background charge, so no polaron goes with it.", "The potential's own values and the size corrections come from structures that the learned potential PET-MAD relaxed and DFT didn't. The potential was trained on r²SCAN, and has no notion of charge.", "Each energy has its own size correction, for the strain between the defect and its periodic copies, which the potential finds in a cell of 256 atoms. By a sum over point charges, the charge's interaction with its copies makes the barrier too high by about 0.6 eV divided by the static permittivity, which wasn't calculated.", "Within one search, any second potential only recalculates the energies, with no atom moved, and its figures aren't given here.", "Fixed settings of the search for hops, unless a run says otherwise: BFGS relaxes the defect's forms to 0.015 eV/Å or for 150 steps, whichever comes first. A band starts with 5 to 9 images between its ends, and has springs of 1 eV/Å² and the improved tangent. FIRE moves it to 0.3 eV/Å or for 25 steps, and then, with its top image climbing and looser limits for the others, to 0.04 eV/Å or for 80 steps. A band that passes a resting place is split there. A top image that hasn't settled is then moved on its own, by BFGS. A hop is given up if its ends relax to other places, if over 0.12 eV/Å is left on its top image, or if an atom jumps over 2.2 Å between images. In a larger cell BFGS relaxes each form and saddle to 0.01 eV/Å or for 110 steps, with a saddle kept from moving along its band. Any band still running 120 minutes into the search is stopped, and so is any relaxation at 180 minutes.", "Fixed settings of DFT's correction of a hop: it takes up to 10 quasi-Newton steps, which start from the potential's force constants and move no atom over 0.2 Å. They end once the next is predicted to change the energy by under 0.02 eV, or 0.06 after the last that is allowed, and that change is added. A saddle whose first forces reach 0.15 eV/Å (rms) is also tested by a step off it, if any step is left.", "The remaining notes are on the crystal's structure and ground state.", "r²SCAN puts Cu's and Ag's filled d levels too high, so such a compound's gap is typically 0.6 to 1.1 eV too narrow, and can close."], "caution": "Some of these results are doubtful; see the notes after them.", "structure": {"cell": {"a": 7.634, "b": 6.267, "c": 6.176}, "sites": [["Ag", "2a", 0, 0.1481, 0], ["Cu", "4b", 0.2486, 0.3189, 0.501], ["P", "2a", 0, 0.813, 0.5087], ["S", "2a", 0, 0.1344, 0.5936], ["S", "2a", 0, 0.7789, 0.1741], ["S", "4b", 0.2204, 0.6624, 0.6334]], "relaxed_in": "r²SCAN", "starting_structure": "a calculated one from the Materials Project"}, "values": {"barrier_in_all_three_directions_by_its_own_sites_alone_eV": 1.45, "hops_calculated_in_DFT": [{"between": "two Ag sites", "length_Å": 5.25, "saddle_above_the_lowest_form_eV": 1.19}, {"between": "two Ag sites", "length_Å": 6.18, "direction": "along c", "saddle_above_the_lowest_form_eV": 1.34}, {"between": "two Ag sites", "length_Å": 7.63, "direction": "along a", "saddle_above_the_lowest_form_eV": 1.36}, {"between": "two Ag sites", "length_Å": 6.6, "saddle_above_the_lowest_form_eV": 1.45}, {"between": "two Ag sites", "length_Å": 6.27, "direction": "along b", "saddle_above_the_lowest_form_eV": 1.59}], "neighbours_of_the_moving_ion": {"at_the_limiting_saddle": "2 S at 2.31 to 2.42 Å and 1 Cu at 2.55 Å", "nearest_other_atom_there": "S at 2.98 Å", "nearest_S_there_had_they_not_moved": "1.76 to 2.09 Å", "nearest_S_when_it_is_on_its_lattice_site": "4 at 2.51 to 2.58 Å"}, "size_correction_in_the_barrier_eV": -0.03, "by_the_learned_potential_alone": {"barrier_in_all_three_directions_by_its_own_sites_alone_eV": null, "energies_along_the_limiting_hop_without_size_correction_eV": [0.0, 0.48, 0.83, 1.09, 1.25, 1.29, 1.26, 1.3, 1.06, 0.46, 0.0], "limiting_hop_bows_by_Å": 1.8}}, "ground_state": {"method": "r²SCAN", "program": "dft", "energy_above_hull_meV_per_atom": 0, "magnetic_order": "none"}, "notes_on_the_results": {"notes": ["Only hops between Ag's own sites were tried, and the limiting one is 6.60 Å long, while Cu has like sites 3.50 Å from them. A path by way of those is probably lower, so this needn't be Ag's real barrier. In three zinc-blende alloys, an ion's barrier by such long hops was 1.7 to 2.3 times that by short ones, at a composition where it had most of the sites.", "For the vacancy, DFT's energy is that of a structure which the potential relaxed and DFT didn't, since DFT's forces on it were already small.", "On the potential's vacancy and saddle, r²SCAN found forces of 0.05 eV/Å (rms). Relaxing the saddle in r²SCAN moved atoms by up to 0.08 Å. That took 1 step for the saddle.", "The easiest path, which crosses the crystal in the ac plane, takes 1.04 eV, by a calculation that rests partly on structures which only the potential PET-OMat relaxed. The 1.04 eV is by Ag's own sites alone, and a path by way of Cu's is probably lower.", "The potential's own barrier has no value, since the search failed to reach the saddle of a hop that may decide the barrier. Taken as they stand, its energies give 1.27 eV.", "The search follows a limited number of forms and hops, and can miss a lower path. Of 7 candidate hops, 5 were followed to a saddle."]}, "run_times": {"this_property": ["The learned potential PET-MAD, relaxations and nudged elastic bands for a vacancy's hops (63 atoms, at least 5 paths, minima and saddles relaxed again with 255 atoms): 14 min on 16 vCPUs (Intel Xeon).", "The learned potential PET-MAD, finite-difference Hessian to precondition DFT's steps, 6 runs (63 atoms): 37 to 41 s each on 4 vCPUs (AMD EPYC), summing to 3.9 min.", "r²SCAN single point, 11 runs (63 atoms, 1 k-point, charged cell): 14 to 17 s each on 4 vCPUs (AMD EPYC), summing to 2.8 min.", "Together these used 4.1 vCPU-hours."]}}